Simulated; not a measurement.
{"step": "Al(N(CH3)2)(CH3)2* → Al(CH3)2* + N(CH3)2*", "face": "Mo(321)", "about": "Part of a network of reactions for the thermal atomic layer deposition of Mo on itself. The slab was cut from the crystal at rev-vdW-DF2's lattice (a = 3.149 Å), and is 8.2 Å thick, with its lowest 45% of atoms held. It has narrow (110) terraces, between close-packed steps. In rev-vdW-DF2's tests of this slab with Cl, CO and an adatom, a finer k-mesh than the energies' moved an energy of adsorption by up to 0.02 eV (0.9%), a wider cell (where the site was the same) by 0.010 eV (0.5%), and more held layers by 0.007 eV (0.4%), where the percentages are of those energies' mean size.", "method": "Plane-wave PAW DFT in our DFT code. rev-vdW-DF2 made the structures and vibrations, from starts that learned potentials proposed, and r²SCAN+rVV10, optB88-vdW and RPBE are single points on those structures. optB88-vdW is close kin to rev-vdW-DF2, so their agreement shows little, and RPBE has no dispersion, so it binds large fragments too weakly. A star marks what is adsorbed. Each fragment is alone in its cell on a clean face, where a film that grows is crowded and rough. Energies are electronic, with no zero-point energy unless they say so. The slab is Mo66, with its lowest 30 atoms held, in a cell of 1.11 nm² by 25 Å, with a dipole correction. Its k-mesh is 2×2 shifted for structures and 3×3 for energies, which are extrapolated from a Gaussian smearing of 0.2 eV. Each energy had a search for lower electronic states. rev-vdW-DF2's also tested for a magnet, and the other methods have spin only where it found one. Wavenumbers are with the slab held still, so by the reduced mass the stretch of a bond to one of its atoms is too low, by up to about half where that atom is much the lighter. Reactants and products are each at their lowest found, and apart, from runs that aren't among those timed here. Free molecules and solids were relaxed in rev-vdW-DF2 too, in cells and meshes of their own, and each method has one cutoff for them and the slab. Atoms count as bonded within 1.22 times the sum of their covalent radii plus 0.1 Å, and hollows of different stacking aren't told apart.", "search": "The learned potential PET-MAD began 18 scans and 40 guesses with the bonds half made, and refined the lowest, which it also tried at 24 other places. Another learned potential climbed from 32 copies of the lowest tops. DFT tried 3 of the lowest paths, and a lower one may exist. Moves between sites and conformers are taken to be faster than the step. One calculator jumped between all these structures, which is the likely cause of any warning on its trajectory's energy.", "known_errors": ["Against 15 barriers of small molecules on Ru, Rh, Ir and NiAl, derived from measurements (three are those of functionals that match molecular beams, one of them RPBE), the mean absolute error was 0.41 eV (46% of the mean size) in rev-vdW-DF2, 0.50 (55%) in r²SCAN+rVV10, 0.35 (39%) in optB88-vdW and 0.16 (18%) in RPBE. On average rev-vdW-DF2 put the 7 from the gas 0.56 eV (77%) too low, the 5 splittings on the surface 0.29 eV (31%) too low and the 3 recombinations 0.28 eV (22%) too high. In rev-vdW-DF2, 29 differences between them of over 0.2 eV (0.87 on average) were 58% off, and 86% had the right sign. So rev-vdW-DF2 missed our pass mark (0.2 eV and 25%, with differences under 50% off and 85% right in sign). RPBE met it. Trends between faces are barely tested. No measured case had a halogen, a precursor or a large ligand, or was on Mo or a silicide.", "In all 26 whole reactions that were checked against tabulated enthalpies (of metal halides, carbonyls and RuO₄), all four methods put the way from the gaseous precursor to the film too far uphill, by a mean 1.6 to 1.9 eV a molecule (47% to 57% of the mean size). Their spread doesn't show this error, and how it's shared among the steps is unknown.", "A random 162 steps were searched again on PET-MAD alone, about three times as hard and from another seed. In rev-vdW-DF2 its top was over 0.1 eV lower (about 14% of a typical barrier) in 24, and that much higher in 11. Only 10 of the lower ones were converged saddles that lead to the products, and those were at most 0.5 eV lower.", "As a test of the program alone, VASP made r²SCAN+rVV10 single points on the same structures for 1099 steps of smaller fragments without spin. Its barriers differed from our DFT code's by a mean 0.004 eV (0.6% of their mean size), and by at most 0.03."], "outcome": "The top is a saddle that was converged on DFT's forces, with a negative curvature along its mode. DFT relaxations from its two sides gave the structures before and after it. Those could stop at 0.05 eV/Å, so either may be a shelf and no true minimum.", "top_above_the_reactants_eV": {"rev-vdW-DF2": 0.1, "r²SCAN+rVV10": 0.12, "optB88-vdW": 0.12, "RPBE": 0.05, "range": "0.07 eV, of values near zero (0.02 eV without RPBE)"}, "top_above_the_free_molecule_eV": {"rev-vdW-DF2": -2.92, "r²SCAN+rVV10": -3.31, "optB88-vdW": -2.85, "RPBE": -1.46, "range": "1.85 eV, 70% of their mean size (0.46 eV without RPBE)", "signs": "agree"}, "reaction_energy_eV": {"rev-vdW-DF2": -0.64, "r²SCAN+rVV10": -0.65, "optB88-vdW": -0.59, "RPBE": -0.85, "range": "0.26 eV, 38% of their mean size (0.06 eV without RPBE)", "signs": "agree"}, "rates": {"about": "By transition-state theory, at kT/h over the highest in free energy of the top and the two sides, with no tunnelling, diffusion or count of equivalent paths. Where two fragments meet, a constant is per site, and is to be multiplied by both coverages. The adsorbate's atoms vibrate harmonically on a rigid slab, with imaginary modes and those under 50 cm⁻¹ raised to that, which understates the entropy of what is loosely bound.", "°C": [200, 300, 400], "forward": {"rev-vdW-DF2_zero_point_change_to_the_top_eV": -0.02, "rev-vdW-DF2_prefactor_over_the_top_at_300_°C_per_s": "9.2e+12", "log10_rate_constant_per_s": {"rev-vdW-DF2": [12.1, 12.3, 12.4], "r²SCAN+rVV10": [11.9, 12.1, 12.3], "optB88-vdW": [11.9, 12.1, 12.2], "RPBE": [12.7, 12.8, 12.8], "range": [0.8, 0.7, 0.6], "range_without_RPBE": [0.2, 0.2, 0.2]}}, "backward": {"rev-vdW-DF2_zero_point_change_to_the_top_eV": 0.0, "rev-vdW-DF2_prefactor_over_the_top_at_300_°C_per_s": "3.6e+11", "log10_rate_constant_per_s": {"rev-vdW-DF2": [3.7, 5.0, 6.0], "r²SCAN+rVV10": [3.3, 4.7, 5.7], "optB88-vdW": [4.0, 5.3, 6.2], "RPBE": [2.0, 3.6, 4.8], "range": [2.0, 1.7, 1.4], "range_without_RPBE": [0.7, 0.6, 0.5]}}, "from_the_gas": {"about": "Of an ideal gas that is trapped at every collision, and then either leaves or takes this step, on 15 sites a nm².", "collisions_per_site_and_s_at_10_Pa": [8000.0, 7300.0, 6700.0], "log10_chance_per_collision": {"rev-vdW-DF2": [0.0, 0.0, 0.0], "r²SCAN+rVV10": [0.0, 0.0, 0.0], "optB88-vdW": [0.0, 0.0, 0.0], "RPBE": [0.0, 0.0, 0.0], "range": [0.0, 0.0, 0.0], "range_without_RPBE": [0.0, 0.0, 0.0]}}}, "in_rev-vdW-DF2": {"apart": {"Al(N(CH3)2)(CH3)2*": "Al to 3 Mo; C to 1 Mo; N to 1 Mo", "Al(CH3)2*": "Al to 6 Mo; C to 1 Mo", "N(CH3)2*": "N to 2 Mo"}, "along_the_path": {"before": {"eV_against_the_top_on_the_structures_mesh": -0.09, "parting_Al1–N14_Å": 2.05, "bonded": "Al to 3 Mo; C to 1 Mo; N to 1 Mo"}, "top": {"eV_against_the_top_on_the_structures_mesh": 0.0, "parting_Al1–N14_Å": 2.56, "bonded": "Al to 5 Mo; C to 1 Mo; N to 1 Mo"}, "after": {"eV_against_the_top_on_the_structures_mesh": -0.81, "parting_Al1–N14_Å": 4.02, "bonded": "Al to 6 Mo; C to 1 Mo; N to 2 Mo"}}, "at_the_top": {"bonds_to_the_slab_Å": {"Al1–Mo(s)": [2.72, 2.73, 2.84, 3.19, 3.31], "C2–Mo(s)": [2.29], "N14–Mo(s)": [2.05]}, "own_bonds_Å": {"Al1–C2": 2.24, "Al1–C6": 1.98, "C10–N14": 1.47, "N14–C15": 1.46}, "bader_charge_e": -0.29, "bader_charges_e": {"Al1": 1.59, "C2": -0.65, "C6": -0.69, "C10": 0.3, "N14": -1.16, "C15": 0.31}, "work_function_eV": {"clean": 4.45, "with_it": 3.9}, "d_band_centre_of_the_bonded_atoms_when_clean_eV": -0.19, "largest_move_of_a_slab_atom_Å": 0.13, "wavenumbers_cm-1": "138i 71 78 95 113 149 158 160 174 180 197 213 237 267 282 303 316 393 487 551 592 600 635 667 890 1019 1054 1096 1118 1164 1178 1204 1332 1379 1382 1392 1396 1399 1407 1422 1427 1444 2762 2798 2874 2904 2907 2924 2957 2967 2969 2978 2992 3004", "structure_Å": "Al1 0.00 0.00 1.21; C2 -0.02 -1.97 2.28; H3 -0.45 -1.40 3.11; H4 1.03 -2.20 2.53; H5 -0.59 -2.93 2.30; C6 0.80 1.04 2.70; H7 0.70 2.13 2.54; H8 0.35 0.79 3.67; H9 1.88 0.83 2.75; C10 -2.94 -0.56 3.02; H11 -2.96 -1.60 2.67; H12 -2.31 -0.50 3.93; H13 -3.97 -0.27 3.29; N14 -2.42 0.33 1.97; C15 -2.45 1.72 2.42; H16 -3.50 2.09 2.52; H17 -1.94 2.37 1.69; H18 -1.97 1.83 3.41; Mo(s) -0.57 0.23 -1.44; Mo(s) 0.40 2.65 -0.73; Mo(s) 2.40 0.78 -0.74; Mo(s) -2.57 -0.52 0.12; Mo(s) -0.52 -2.44 0.09"}}, "notes": ["No barrier was sought between the gas and its adsorbed state."], "run_times": ["a search for a fragment's poses with the learned potential PET-MAD (84 atoms): 1,214 s on 16 vCPUs (Intel Xeon).", "a search for a step's saddles with the learned potential PET-MAD (84 atoms): 1,316 s on 16 vCPUs (AMD EPYC).", "rev-vdW-DF2 search for a saddle and its ends in our DFT code, with the learned potential PET-MAD choosing the steps, 2 runs (84 atoms): 438 to 625 s each on 16 vCPUs (AMD EPYC).", "rev-vdW-DF2 relaxation of a slab in our DFT code (66 atoms): 29 s on 16 vCPUs (AMD EPYC).", "rev-vdW-DF2 single point on a slab in our DFT code, with a search for lower electronic states, 3 runs (66 to 84 atoms): 16 to 1,373 s each on 16 vCPUs (AMD EPYC, Intel Xeon).", "r²SCAN+rVV10 single point on a slab in our DFT code, with a search for lower electronic states, 2 runs (66 to 84 atoms): 117 to 537 s each on 16 vCPUs (AMD EPYC, Intel Xeon).", "optB88-vdW single point on a slab in our DFT code, with a search for lower electronic states, 2 runs (66 to 84 atoms): 36 to 84 s each on 16 vCPUs (AMD EPYC, Intel Xeon).", "RPBE single point on a slab in our DFT code, with a search for lower electronic states, 2 runs (66 to 84 atoms): 34 to 132 s each on 16 vCPUs (AMD EPYC, Intel Xeon).", "searches for saddles and their ends with a learned potential, and not DFT (84 atoms): 11 s on one shared H100.", "rev-vdW-DF2 force constants of an adsorbate by finite differences in our DFT code, 3 runs (84 atoms): 520 to 695 s each on 16 vCPUs (AMD EPYC)."]}